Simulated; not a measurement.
{"formula": "FeBr3", "space_group": "P1", "property": "magnetic ground state among collinear orders", "method": {"name": "r²SCAN+U+rVV10 (U = 2.5 eV on Fe)", "program": "dft", "known_error": "On oxides and halides with a U in our tests, it told rightly whether a magnet has a net moment or is an antiferromagnet in 158 of 184, missed measured ordered moments by 0.3 μB on average, and gave an order to 10 of 11 that really have none. Its competing phases and elements may have used any of our builds. Put on one zero, their energies agreed within 0.13 meV per atom in nine of ten, but about one magnetic run in fifty ended in another state."}, "notes": ["The moments are spins alone, and a site's is that within a sphere whose radius is about 0.4 of its atom's shortest bond.", "A label such as Fe1 counts that element's sites, in the structure's order.", "In our tests on five chlorides and bromides, the gap in r²SCAN with a U was up to 1.5 eV too narrow."], "caution": "Some of these results are doubtful; see the notes after them.", "values": {"magnetic_order": "antiferromagnetic", "kind_of_order_is_decided_in_this_method": true, "net_moment_μB_per_formula_unit": 0.0, "site_moments_μB": {"Fe1": [3.82, -3.82], "Fe2": [3.82, -3.82], "Br1": [0.18, -0.18], "Br2": [0.18, -0.18], "Br5": [0.17, -0.17], "Br6": [0.18, -0.18]}, "list_of_orders": [{"order": "the ground state's order (spins opposed in all of the Fe1–Fe1 pairs at 3.85 Å, all of the Fe2–Fe2 pairs at 3.85 Å, none of the Fe1–Fe2 pairs at 5.33 Å and half at 6.07 Å)", "energy_meV_per_magnetic_atom": -49}, {"order": "spins opposed in all of the Fe1–Fe1 pairs at 3.85 Å, all of the Fe2–Fe2 pairs at 3.85 Å, half of the Fe1–Fe2 pairs at 5.33 Å and half at 6.07 Å", "energy_meV_per_magnetic_atom": -47}, {"order": "spins opposed in all of the Fe1–Fe1 pairs at 3.85 Å, all of the Fe2–Fe2 pairs at 3.85 Å, all of the Fe1–Fe2 pairs at 5.33 Å and half at 6.07 Å", "energy_meV_per_magnetic_atom": -46}, {"order": "parallel spins", "energy_meV_per_magnetic_atom": 0}]}, "structure": {"cell": {"a": 3.851, "b": 7.409, "c": 9.741, "alpha": 100.53, "beta": 101.71, "gamma": 104.62}, "sites": [["Fe", "1a", 0, 0, 0], ["Fe", "1a", 0.4744, 0.4041, 0.5431], ["Br", "1a", 0.2642, 0.0814, 0.4364], ["Br", "1a", 0.482, 0.5922, 0.3811], ["Br", "1a", 0.6506, 0.1977, 0.1061], ["Br", "1a", 1.0969, 0.4828, 0.7072], ["Br", "1a", 0.8912, 0.7111, 0.0615], ["Br", "1a", 0.8601, 0.9685, 0.7559]], "relaxed_in": "r²SCAN+U+rVV10 (U = 2.5 eV on Fe)", "starting_structure": "a guess, made by putting other elements into another crystal's structure, and relaxing or resizing it with learned potentials"}, "ground_state": {"method": "r²SCAN+U+rVV10", "program": "dft", "energy_above_hull_meV_per_atom": 85}, "notes_on_the_results": {"notes": ["By their coarse meshes of k-points, the list's energies can be several meV off.", "The crystal's relaxation moved far from the starting structure.", "The crystal's structure is within 0.1 Å of space group Cm.", "The crystal lies 85 meV per atom above another structure of this formula, one from the Materials Project in space group R-3.", "Spins are opposed in all of the Fe1–Fe1 pairs at 3.85 Å and in all of the Fe2–Fe2 pairs at 3.85 Å. The spins form alternating (1 −1 0) layers, 3.7 Å apart.", "This is the lowest state found from 19 collinear starts. The list's distances and energies, per Fe, are from rougher runs with fewer k-points, on the structure relaxed from parallel spins. With the two compared states relaxed and with the full k-points, this state lies 52 meV per Fe below parallel spins. The list leaves out further states, from −25 up."]}}